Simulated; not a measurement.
{"formula": "Rb2AgCoO4", "space_group": "Amm2", "property": "Bader charges", "method": {"name": "r²SCAN+U (U = 2.3 eV on Co), with Bader's analysis of the density", "program": "our DFT code", "known_error": "In our tests on over 100 crystals, our DFT code's and VASP's mean charges of an element differed by 0.01 e in the median, and by about 0.3 e at most, in perchlorates, where our DFT code's match a calculation with all the electrons."}, "notes": ["A Bader charge is not an oxidation state: in a salt it's usually smaller, and in an alloy it also counts how the atoms share the space.", "Our own script averages the atoms' charges, and gives any maximum of the density on a bond between two like atoms of a non-metal or metalloid to those atoms.", "The remaining notes are on the crystal's structure and ground state.", "In our tests on oxides, the gap in r²SCAN with a U missed measured ones by 0.5 eV on average, and was about as often too wide as too narrow.", "r²SCAN+U can choose the wrong magnetic order, or give one to a crystal that really has none."], "structure": {"cell": {"a": 5.72, "b": 4.672, "c": 12.24}, "sites": [["Rb", "2a", 0, 0, 0], ["Rb", "2b", 0.5, 0, 0.3986], ["Ag", "2a", 0, 0, 0.7026], ["Co", "2b", 0.5, 0, 0.698], ["O", "4c", 0.2635, 0, 0.5965], ["O", "4c", 0.2726, 0, 0.804]], "relaxed_in": "r²SCAN+U (U = 2.3 eV on Co)", "starting_structure": "a calculated one from the Open Quantum Materials Database"}, "values": {"mean_charges_e": {"Rb": 0.86, "Ag": 1.08, "Co": 1.41, "O": -1.05}, "mean_basin_volumes_Å3": {"Rb": 27.0, "Ag": 20.3, "Co": 14.1, "O": 16.9}}, "ground_state": {"method": "r²SCAN+U", "program": "our DFT code", "energy_above_hull_meV_per_atom": 21, "magnetic_order": "antiferromagnetic"}, "notes_on_the_results": {"notes": ["The basins leave out 5% of the cell, where the density is under 0.001 electrons per bohr³."]}, "run_times": {"this_property": ["Our DFT code, r²SCAN+U single point with Bader charges (16 atoms, 150 k-points, spin-polarised): 58 s on 16 vCPUs (Intel Xeon)."]}}